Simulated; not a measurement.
{"formula": "ZrB2", "space_group": "P6/mmm", "property": "relaxed structure and ground state", "method": {"name": "HSEsol", "program": "dft", "in_general": "The crystal is relaxed with density functional theory in a plane-wave PAW code, using HSEsol, a hybrid of PBEsol with a quarter of exact exchange at short range, with spin. DFT starts from a learned potential's guess (PET-MAD or PET-OMat) where that lies near the starting structure, and from the starting structure too where the guess goes far. A few collinear magnetic orders are tried wherever a moment survives, and the relaxation keeps the starting symmetry unless such an order lowers it. All this is at 0 K, for perfectly ordered crystals, without zero-point energy, spin–orbit coupling, a Hubbard U or long-range dispersion forces. Here r²SCAN relaxes each crystal first and searches its magnetic orders. HSEsol then relaxes it again on a coarser k-mesh, and its energy is corrected to the usual mesh by the change that r²SCAN shows between the two. In HSE06, where we tested it, that leaves an error of about 2 meV per atom in an insulator, and up to 20 in a metal. Where both functionals give a crystal no moments and a gap of over 0.15 eV, and r²SCAN shows that the coarser mesh displaces its structure, that is corrected in the same way.", "caveats": ["HSEsol keeps HSE06's screening length, which HSE06's authors chose partly by its agreement with 13 solids' measured band gaps."]}, "notes": ["HSEsol began from r²SCAN's result, and ran on a coarser k-mesh. Its energy is corrected to the usual mesh by the change that r²SCAN shows between the two, which in a metal leaves it uncertain by 5 to 20 meV per atom."], "structure": {"cell": {"a": 3.148, "c": 3.503}, "sites": [["Zr", "1a", 0, 0, 0], ["B", "2d", "1/3", "2/3", 0.5]], "relaxed_in": "HSEsol", "starting_structure": "a measured one from the Crystallography Open Database", "before_relaxation": {"space_group": "P6/mmm", "cell": {"a": 3.165, "c": 3.52}, "sites": [["Zr", "1a", 0, 0, 0], ["B", "2d", "1/3", "2/3", 0.5]]}}, "values": {"volume_Å3_per_atom": 10.02, "density_g_per_cm3": 6.23, "formation_energy_eV_per_atom": -1.151, "band_gap_eV": 0.0, "magnetic_order": "none"}, "measured": ["Measured at an unlisted temperature: a = 3.165 Å and c = 3.520 Å (Inorganic Materials (USSR) 8, 669, 1972; COD 1510856). The relaxed volume is 1.6% smaller."], "notes_on_the_results": {"notes": ["Relaxed ZrB₂: space group P6/mmm, 3 atoms in the primitive cell, 10.02 Å³ per atom, 6.23 g/cm³", "Neighbours: Zr has 12 B at 2.52 Å and 8 Zr (6 at 3.15 and 2 at 3.50 Å). B has 3 B at 1.82 Å and 6 Zr at 2.52 Å.", "Formation energy: −1.151 eV per atom, from ω-Zr (space group P6/mmm; HSEsol puts this form 12 meV per atom lower than hcp Zr) and α-rhombohedral B (space group R-3m).", "Magnetism: no moments. No lower state with moments came from a search in r²SCAN.", "r²SCAN had relaxed the crystal to 10.28 Å³ per atom.", "Band gap (HSEsol): none, so it is a metal."]}, "run_times": {"this_calculation": ["r²SCAN single point, 6 runs (3 atoms): from 4 s (7×7×7 k-mesh, spin-polarised) to 8 s (8,379 k-points) on 4 vCPUs (Intel Xeon), summing to 32 s.", "r²SCAN relaxation, 2 runs (3 atoms): 6 s (1,584 k-points, 5 steps) and 16 s (8,379 k-points, 6 steps) on 4 vCPUs (Intel Xeon).", "HSEsol relaxation (3 atoms, 900 k-points, 6 steps): 2.1 min on 16 vCPUs (Intel Xeon).", "Together these used 37 vCPU-minutes."]}}